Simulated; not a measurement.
{"material": "amorphous Si₀.₇Zn₀.₃O₁.₇ on 4H-SiC", "family": "amorphous insulators on GaN and silicon carbide", "design": {"channel": "4H-SiC", "host": "Si", "guest": "Zn", "share": 0.3, "nitrogen": 0}, "what": "one periodic stack of amorphous Si₀.₇Zn₀.₃O₁.₇ and 4H-SiC(0001), with two interfaces", "formula": "Zn12C120H24O80Si148", "method": "Quenched from the melt with the learned potential PET-MAD, and partly relaxed in r²SCAN with the channel's inner planes held. The barriers use this stack's line-up, HSE06 edges for the channel, and dielectric-dependent PBE0 edges for the vibrating glass. The channel is two mirrored halves, whose backs are capped with hydrogen and face each other across a gap.", "check_against_measurements": {"summary": "Barriers for holes were compared with 18 photoemission values from three groups, mostly of simple oxides on GaN. A change of insulator within one group's values was 0.63 eV off, against 1.03 eV for predicting no change, but among the metal oxides alone it was hardly better than predicting no change. Barriers for electrons failed the same check (1.6 eV off, no better than no change), and oxynitrides, the interface's own dipole and the other properties are unchecked.", "properties": {"barrier for holes": {"bar": "missed, with an error in a change of 0.63 eV, where 0.5 was allowed and predicting no change gives 1.03", "least_change_taken_as_resolved": "0.65 eV"}}, "failed": {"barrier for electrons": "an error in a change of 1.63 eV, against a bar of 0.50 and 1.60 for predicting no change"}}, "known_limit": "Against 12 measured cases on GaN and SiC, ten of this method's conduction edges were within about 0.8 eV, as often high as low. MgO's was about 3 eV too low, and that of an oxide of Al and Ti 1.5 eV too high. So a change in the barrier for electrons between insulators was no better than predicting none.", "caveats": ["By our own rule, a cell is partly crystallised if its cations' strongest Bragg peak is over half a perfect crystal's. Glassy ones have 0.15 to 0.4 of it, and some lie between.", "The hybrid's gaps of these glasses can miss those of real films by about 2 eV either way. Silica's is 9.9 eV against a measured 8.9 (Afanas'ev and Stesmans, 2000), and MgO's barriers on GaN are 2.3 eV for holes and 0.1 for electrons, against a measured 1.2 and 2.8 (Supardan and colleagues, 2019)."], "against_photoemission": "This very pair wasn't compared. In the check's SiO₂ on 4H-SiC, the insulator's conduction edge over the channel's valence edge is 0.13 eV above one group's measured value, and the barrier for holes is 0.88 eV above one group's measured value. This design may miss by another amount.", "quench_ps": 13.8, "partly_crystallised": false, "strongest_bragg_peak_of_the_cations": 0.214, "barriers_ev": {"electrons": 1.255, "holes": 3.209}, "r2scan_gap_at_one_k_point_ev": 2.87, "largest_force_left_ev_angstrom": 0.082, "structure_from_learned_potential": {"lattice_angstrom": [[9.228, 5.328, 0.0], [-9.228, 5.328, 0.0], [0.0, 0.0, 46.404]], "sites_fractional": [["Si", 0.9999, 0.5012, 0.5901], ["Si", 0.1674, 0.842, 0.5912], ["Si", 0.9954, 0.9995, 0.5887], ["Si", 0.1615, 0.3242, 0.5924], ["Si", 0.3301, 0.6686, 0.5897], ["Si", 0.335, 0.1665, 0.5892], ["Si", 0.4932, 0.5015, 0.5903], ["Si", 0.6575, 0.8285, 0.5924], ["Si", 0.5041, 0.0091, 0.5908], ["Si", 0.6695, 0.3509, 0.5916], ["Si", 0.8332, 0.6722, 0.5895], ["Si", 0.8306, 0.1698, 0.5905], ["C", 0.165, 0.6717, 0.578], ["C", 0.3351, 0.0013, 0.5763], ["C", 0.166, 0.1652, 0.5765], ["C", 0.3252, 0.4969, 0.5773], ["C", 0.4987, 0.8374, 0.5774], ["C", 0.4984, 0.3375, 0.5773], ["C", 0.6627, 0.667, 0.577], ["C", 0.8253, 0.9981, 0.5779], ["C", 0.6681, 0.178, 0.5778], ["C", 0.8366, 0.5065, 0.5764], ["C", 0.9997, 0.8358, 0.5764], ["C", 0.0004, 0.3331, 0.5775], ["Si", 0.1664, 0.6679, 0.5366], ["Si", 0.3336, 0.9997, 0.5361], ["Si", 0.1668, 0.1669, 0.5361], ["Si", 0.3313, 0.4986, 0.5365], ["Si", 0.5002, 0.8344, 0.5366], ["Si", 0.5, 0.3342, 0.5364], ["Si", 0.6658, 0.667, 0.5364], ["Si", 0.8309, 0.999, 0.5367], ["Si", 0.667, 0.1692, 0.5367], ["Si", 0.8337, 0.5007, 0.5361], ["Si", 0.0002, 0.8336, 0.536], ["Si", 0.0005, 0.3332, 0.5366], ["C", 0.1667, 0.5, 0.5228], ["C", 0.3333, 0.8333, 0.5228], ["C", 0.1667, 1.0, 0.5228], ["C", 0.3333, 0.3333, 0.5228], ["C", 0.5, 0.6667, 0.5228], ["C", 0.5, 0.1667, 0.5228], ["C", 0.6667, 0.5, 0.5228], ["C", 0.8333, 0.8333, 0.5228], ["C", 0.6667, 1.0, 0.5228], ["C", 0.8333, 0.3333, 0.5228], ["C", 0.0, 0.6667, 0.5228], ["C", 0.0, 0.1667, 0.5228], ["Si", 0.1667, 0.5, 0.482], ["Si", 0.3333, 0.8333, 0.482], ["Si", 0.1667, 1.0, 0.482], ["Si", 0.3333, 0.3333, 0.482], ["Si", 0.5, 0.6667, 0.482], ["Si", 0.5, 0.1667, 0.482], ["Si", 0.6667, 0.5, 0.482], ["Si", 0.8333, 0.8333, 0.482], ["Si", 0.6667, 1.0, 0.482], ["Si", 0.8333, 0.3333, 0.482], ["Si", 0.0, 0.6667, 0.482], ["Si", 0.0, 0.1667, 0.482], ["C", 0.1667, 0.6667, 0.4684], ["C", 0.3333, 0.0, 0.4684], ["C", 0.1667, 0.1667, 0.4684], ["C", 0.3333, 0.5, 0.4684], ["C", 0.5, 0.8333, 0.4684], ["C", 0.5, 0.3333, 0.4684], ["C", 0.6667, 0.6667, 0.4684], ["C", 0.8333, 0.0, 0.4684], ["C", 0.6667, 0.1667, 0.4684], ["C", 0.8333, 0.5, 0.4684], ["C", 0.0, 0.8333, 0.4684], ["C", 0.0, 0.3333, 0.4684], ["Si", 0.1667, 0.6667, 0.4278], ["Si", 0.3333, 0.0, 0.4278], ["Si", 0.1667, 0.1667, 0.4278], ["Si", 0.3333, 0.5, 0.4278], ["Si", 0.5, 0.8333, 0.4278], ["Si", 0.5, 0.3333, 0.4278], ["Si", 0.6667, 0.6667, 0.4278], ["Si", 0.8333, 0.0, 0.4278], ["Si", 0.6667, 0.1667, 0.4278], ["Si", 0.8333, 0.5, 0.4278], ["Si", 0.0, 0.8333, 0.4278], ["Si", 0.0, 0.3333, 0.4278], ["C", 1.0, 0.5, 0.4143], ["C", 0.1667, 0.8333, 0.4143], ["C", 0.0, 0.0, 0.4143], ["C", 0.1667, 0.3333, 0.4143], ["C", 0.3333, 0.6667, 0.4143], ["C", 0.3333, 0.1667, 0.4143], ["C", 0.5, 0.5, 0.4143], ["C", 0.6667, 0.8333, 0.4143], ["C", 0.5, 1.0, 0.4143], ["C", 0.6667, 0.3333, 0.4143], ["C", 0.8333, 0.6667, 0.4143], ["C", 0.8333, 0.1667, 0.4143], ["Si", 1.0, 0.5, 0.3735], ["Si", 0.1667, 0.8333, 0.3735], ["Si", 0.0, 0.0, 0.3735], ["Si", 0.1667, 0.3333, 0.3735], ["Si", 0.3333, 0.6667, 0.3735], ["Si", 0.3333, 0.1667, 0.3735], ["Si", 0.5, 0.5, 0.3735], ["Si", 0.6667, 0.8333, 0.3735], ["Si", 0.5, 1.0, 0.3735], ["Si", 0.6667, 0.3333, 0.3735], ["Si", 0.8333, 0.6667, 0.3735], ["Si", 0.8333, 0.1667, 0.3735], ["C", 0.1667, 0.6667, 0.3599], ["C", 0.3333, 0.0, 0.3599], ["C", 0.1667, 0.1667, 0.3599], ["C", 0.3333, 0.5, 0.3599], ["C", 0.5, 0.8333, 0.3599], ["C", 0.5, 0.3333, 0.3599], ["C", 0.6667, 0.6667, 0.3599], ["C", 0.8333, 0.0, 0.3599], ["C", 0.6667, 0.1667, 0.3599], ["C", 0.8333, 0.5, 0.3599], ["C", 0.0, 0.8333, 0.3599], ["C", 0.0, 0.3333, 0.3599], ["H", 0.1667, 0.6667, 0.3369], ["H", 0.3333, 0.0, 0.3369], ["H", 0.1667, 0.1667, 0.3369], ["H", 0.3333, 0.5, 0.3369], ["H", 0.5, 0.8333, 0.3369], ["H", 0.5, 0.3333, 0.3369], ["H", 0.6667, 0.6667, 0.3369], ["H", 0.8333, 0.0, 0.3369], ["H", 0.6667, 0.1667, 0.3369], ["H", 0.8333, 0.5, 0.3369], ["H", 0.0, 0.8333, 0.3369], ["H", 0.0, 0.3333, 0.3369], ["Si", 0.0035, 0.5026, 0.0002], ["Si", 0.1676, 0.8305, 0.0024], ["Si", 0.001, 0.9989, 0.9995], ["Si", 0.1658, 0.3358, 0.999], ["Si", 0.3323, 0.6676, 0.0005], ["Si", 0.3273, 0.1612, 0.9992], ["Si", 0.4986, 0.4999, 0.0018], ["Si", 0.668, 0.8268, 0.9984], ["Si", 0.5037, 0.0027, 0.9986], ["Si", 0.6679, 0.3371, 0.9977], ["Si", 0.8346, 0.6674, 0.0023], ["Si", 0.8338, 0.1651, 0.9988], ["C", 0.1675, 0.6655, 0.0157], ["C", 0.3356, 0.0004, 0.0133], ["C", 0.1659, 0.1675, 0.0129], ["C", 0.3322, 0.5005, 0.0136], ["C", 0.5036, 0.8345, 0.0119], ["C", 0.4969, 0.3292, 0.0122], ["C", 0.6663, 0.6653, 0.0153], ["C", 0.8325, 0.9959, 0.0124], ["C", 0.6678, 0.1698, 0.0125], ["C", 0.8341, 0.4991, 0.0132], ["C", 0.0018, 0.8344, 0.0143], ["C", 0.9994, 0.3333, 0.013], ["Si", 0.1667, 0.6661, 0.0552], ["Si", 0.3344, 0.0006, 0.0542], ["Si", 0.1665, 0.167, 0.054], ["Si", 0.3327, 0.5001, 0.0543], ["Si", 0.5012, 0.8338, 0.0536], ["Si", 0.4994, 0.3319, 0.0538], ["Si", 0.6666, 0.6671, 0.055], ["Si", 0.8328, 0.9988, 0.0536], ["Si", 0.6669, 0.1677, 0.0535], ["Si", 0.8332, 0.499, 0.0541], ["Si", 0.0001, 0.8338, 0.0547], ["Si", 0.9999, 0.3334, 0.0538], ["C", 0.1667, 0.5, 0.0677], ["C", 0.3333, 0.8333, 0.0677], ["C", 0.1667, 1.0, 0.0677], ["C", 0.3333, 0.3333, 0.0677], ["C", 0.5, 0.6667, 0.0677], ["C", 0.5, 0.1667, 0.0677], ["C", 0.6667, 0.5, 0.0677], ["C", 0.8333, 0.8333, 0.0677], ["C", 0.6667, 1.0, 0.0677], ["C", 0.8333, 0.3333, 0.0677], ["C", 0.0, 0.6667, 0.0677], ["C", 0.0, 0.1667, 0.0677], ["Si", 0.1667, 0.5, 0.1085], ["Si", 0.3333, 0.8333, 0.1085], ["Si", 0.1667, 1.0, 0.1085], ["Si", 0.3333, 0.3333, 0.1085], ["Si", 0.5, 0.6667, 0.1085], ["Si", 0.5, 0.1667, 0.1085], ["Si", 0.6667, 0.5, 0.1085], ["Si", 0.8333, 0.8333, 0.1085], ["Si", 0.6667, 1.0, 0.1085], ["Si", 0.8333, 0.3333, 0.1085], ["Si", 0.0, 0.6667, 0.1085], ["Si", 0.0, 0.1667, 0.1085], ["C", 0.1667, 0.6667, 0.1221], ["C", 0.3333, 0.0, 0.1221], ["C", 0.1667, 0.1667, 0.1221], ["C", 0.3333, 0.5, 0.1221], ["C", 0.5, 0.8333, 0.1221], ["C", 0.5, 0.3333, 0.1221], ["C", 0.6667, 0.6667, 0.1221], ["C", 0.8333, 0.0, 0.1221], ["C", 0.6667, 0.1667, 0.1221], ["C", 0.8333, 0.5, 0.1221], ["C", 0.0, 0.8333, 0.1221], ["C", 0.0, 0.3333, 0.1221], ["Si", 0.1667, 0.6667, 0.1628], ["Si", 0.3333, 0.0, 0.1628], ["Si", 0.1667, 0.1667, 0.1628], ["Si", 0.3333, 0.5, 0.1628], ["Si", 0.5, 0.8333, 0.1628], ["Si", 0.5, 0.3333, 0.1628], ["Si", 0.6667, 0.6667, 0.1628], ["Si", 0.8333, 0.0, 0.1628], ["Si", 0.6667, 0.1667, 0.1628], ["Si", 0.8333, 0.5, 0.1628], ["Si", 0.0, 0.8333, 0.1628], ["Si", 0.0, 0.3333, 0.1628], ["C", 1.0, 0.5, 0.1762], ["C", 0.1667, 0.8333, 0.1762], ["C", 0.0, 0.0, 0.1762], ["C", 0.1667, 0.3333, 0.1762], ["C", 0.3333, 0.6667, 0.1762], ["C", 0.3333, 0.1667, 0.1762], ["C", 0.5, 0.5, 0.1762], ["C", 0.6667, 0.8333, 0.1762], ["C", 0.5, 1.0, 0.1762], ["C", 0.6667, 0.3333, 0.1762], ["C", 0.8333, 0.6667, 0.1762], ["C", 0.8333, 0.1667, 0.1762], ["Si", 1.0, 0.5, 0.217], ["Si", 0.1667, 0.8333, 0.217], ["Si", 0.0, 0.0, 0.217], ["Si", 0.1667, 0.3333, 0.217], ["Si", 0.3333, 0.6667, 0.217], ["Si", 0.3333, 0.1667, 0.217], ["Si", 0.5, 0.5, 0.217], ["Si", 0.6667, 0.8333, 0.217], ["Si", 0.5, 1.0, 0.217], ["Si", 0.6667, 0.3333, 0.217], ["Si", 0.8333, 0.6667, 0.217], ["Si", 0.8333, 0.1667, 0.217], ["C", 0.1667, 0.6667, 0.2306], ["C", 0.3333, 0.0, 0.2306], ["C", 0.1667, 0.1667, 0.2306], ["C", 0.3333, 0.5, 0.2306], ["C", 0.5, 0.8333, 0.2306], ["C", 0.5, 0.3333, 0.2306], ["C", 0.6667, 0.6667, 0.2306], ["C", 0.8333, 0.0, 0.2306], ["C", 0.6667, 0.1667, 0.2306], ["C", 0.8333, 0.5, 0.2306], ["C", 0.0, 0.8333, 0.2306], ["C", 0.0, 0.3333, 0.2306], ["H", 0.1667, 0.6667, 0.2537], ["H", 0.3333, 0.0, 0.2537], ["H", 0.1667, 0.1667, 0.2537], ["H", 0.3333, 0.5, 0.2537], ["H", 0.5, 0.8333, 0.2537], ["H", 0.5, 0.3333, 0.2537], ["H", 0.6667, 0.6667, 0.2537], ["H", 0.8333, 0.0, 0.2537], ["H", 0.6667, 0.1667, 0.2537], ["H", 0.8333, 0.5, 0.2537], ["H", 0.0, 0.8333, 0.2537], ["H", 0.0, 0.3333, 0.2537], ["Zn", 0.1066, 0.6699, 0.8083], ["Si", 0.4306, 0.8902, 0.7324], ["Si", 0.1711, 0.6763, 0.9528], ["O", 0.3022, 0.1347, 0.9628], ["O", 0.0074, 0.3218, 0.9185], ["Si", 0.8684, 0.6037, 0.7419], ["Zn", 0.4404, 0.1077, 0.9369], ["O", 0.672, 0.5594, 0.9238], ["Si", 0.0515, 0.229, 0.7423], ["O", 0.1579, 0.1889, 0.9219], ["O", 0.1842, 0.2545, 0.7206], ["O", 0.39, 0.2305, 0.7503], ["O", 0.1451, 0.5414, 0.8331], ["O", 0.896, 0.7575, 0.73], ["Zn", 0.2517, 0.9738, 0.8467], ["O", 0.1814, 0.709, 0.9192], ["O", 0.6514, 0.5703, 0.6709], ["O", 0.622, 0.7956, 0.6279], ["O", 0.0024, 0.5848, 0.7315], ["O", 0.5815, 0.0362, 0.7281], ["O", 0.904, 0.9308, 0.7957], ["Zn", 0.3503, 0.5017, 0.8779], ["O", 0.4298, 0.0736, 0.7915], ["O", 0.1457, 0.5604, 0.7761], ["O", 0.5095, 0.0115, 0.9633], ["O", 0.8324, 0.1744, 0.6254], ["O", 0.3423, 0.1554, 0.624], ["O", 0.1731, 0.2931, 0.7698], ["O", 0.9079, 0.0738, 0.7455], ["O", 0.6682, 0.7947, 0.9623], ["O", 0.1677, 0.0751, 0.6646], ["Si", 0.0712, 0.1284, 0.6469], ["Si", 0.9884, 0.4945, 0.6594], ["O", 0.0002, 0.4947, 0.6249], ["Zn", 0.6692, 0.36, 0.6982], ["O", 0.1678, 0.8175, 0.8705], ["Si", 0.072, 0.9704, 0.8016], ["Si", 0.5006, 0.663, 0.7588], ["O", 0.4965, 0.6009, 0.8505], ["Si", 0.6676, 0.6414, 0.9531], ["O", 0.36, 0.3777, 0.8141], ["Si", 0.149, 0.0619, 0.9414], ["O", 0.7146, 0.4829, 0.7279], ["O", 0.1458, 0.2832, 0.628], ["Si", 0.9773, 0.4114, 0.8375], ["O", 0.9857, 0.3368, 0.7405], ["Si", 0.2888, 0.6426, 0.6911], ["O", 0.5437, 0.2742, 0.9117], ["O", 0.5891, 0.2429, 0.6689], ["O", 0.3622, 0.1748, 0.8512], ["Si", 0.3094, 0.3241, 0.7465], ["O", 0.8321, 0.6817, 0.6246], ["O", 0.8295, 0.4304, 0.9148], ["Si", 0.2601, 0.0178, 0.6464], ["Si", 0.6791, 0.4079, 0.9278], ["Si", 0.2686, 0.2462, 0.84], ["O", 0.3122, 0.6717, 0.9655], ["Si", 0.5095, 0.5401, 0.8205], ["O", 0.9509, 0.1182, 0.6695], ["Si", 0.872, 0.3131, 0.902], ["O", 0.6652, 0.3511, 0.9623], ["O", 0.522, 0.0314, 0.6255], ["O", 0.0274, 0.5309, 0.9652], ["O", 0.2224, 0.5451, 0.7202], ["O", 0.9902, 0.0001, 0.6234], ["Si", 0.5944, 0.1436, 0.8062], ["Si", 0.5385, 0.0812, 0.6596], ["Si", 0.1615, 0.3419, 0.9289], ["O", 0.6715, 0.0559, 0.6708], ["O", 0.5152, 0.5164, 0.967], ["Si", 0.7603, 0.4756, 0.8032], ["O", 0.8748, 0.5479, 0.6677], ["Zn", 0.5442, 0.1467, 0.8785], ["O", 0.4157, 0.626, 0.6738], ["O", 0.1698, 0.3452, 0.9645], ["O", 0.593, 0.1277, 0.8399], ["Zn", 0.8642, 0.0852, 0.8078], ["O", 0.6855, 0.069, 0.7918], ["O", 0.4198, 0.4959, 0.7452], ["O", 0.4325, 0.7694, 0.7547], ["O", 0.1629, 0.0222, 0.7715], ["O", 0.8502, 0.588, 0.7769], ["O", 0.4798, 0.5151, 0.6255], ["O", 0.6753, 0.3094, 0.7929], ["O", 0.8194, 0.6682, 0.9674], ["Zn", 0.7345, 0.0867, 0.7515], ["O", 0.1482, 0.5991, 0.6715], ["Zn", 0.1841, 0.4246, 0.8037], ["O", 0.107, 0.8494, 0.8142], ["Si", 0.472, 0.6514, 0.6403], ["O", 0.9081, 0.3315, 0.6728], ["O", 0.6508, 0.7432, 0.7407], ["Si", 0.3303, 0.0669, 0.7643], ["O", 0.2947, 0.4825, 0.9158], ["O", 0.1298, 0.108, 0.8232], ["O", 0.1747, 0.871, 0.6264], ["O", 0.3968, 0.9801, 0.9035], ["O", 0.3711, 0.8072, 0.702], ["Si", 0.8352, 0.1671, 0.6601], ["Si", 0.0951, 0.5148, 0.7433], ["O", 0.6525, 0.5219, 0.8175], ["Zn", 0.6829, 0.0674, 0.9394], ["O", 0.9152, 0.3545, 0.8685], ["Si", 0.7488, 0.5479, 0.6471], ["O", 0.1492, 0.9436, 0.9202], ["O", 0.3158, 0.9393, 0.7434], ["O", 0.7254, 0.1531, 0.9027], ["O", 0.1693, 0.816, 0.9676], ["O", 0.2071, 0.3189, 0.8607], ["O", 0.8926, 0.4964, 0.8243], ["O", 0.3409, 0.6649, 0.6247], ["O", 0.9686, 0.2849, 0.8161], ["O", 0.5123, 0.6404, 0.793], ["Si", 0.2236, 0.8611, 0.9026], ["O", 0.6804, 0.4047, 0.6253], ["Zn", 0.853, 0.872, 0.755], ["Zn", 0.6924, 0.6536, 0.7079], ["O", 0.8364, 0.1584, 0.9648], ["O", 0.0162, 0.9975, 0.9644], ["O", 0.3659, 0.9952, 0.668]]}, "structure_after_r2scan": {"lattice_angstrom": [[9.228, 5.328, 0.0], [-9.228, 5.328, 0.0], [0.0, 0.0, 46.404]], "sites_fractional": [["Si", 0.9997, 0.4985, 0.5901], ["Si", 0.1669, 0.8392, 0.5909], ["Si", 0.9952, 0.9973, 0.5886], ["Si", 0.1616, 0.3219, 0.5923], ["Si", 0.3301, 0.6661, 0.5897], ["Si", 0.3348, 0.1638, 0.5893], ["Si", 0.4941, 0.4994, 0.5901], ["Si", 0.658, 0.8265, 0.592], ["Si", 0.5031, 0.0051, 0.5905], ["Si", 0.6693, 0.3471, 0.5914], ["Si", 0.8333, 0.6694, 0.5895], ["Si", 0.8303, 0.167, 0.5904], ["C", 0.1648, 0.669, 0.5781], ["C", 0.3349, 0.9991, 0.5762], ["C", 0.1662, 0.1631, 0.5765], ["C", 0.3256, 0.4949, 0.5773], ["C", 0.4983, 0.8348, 0.5772], ["C", 0.4982, 0.3349, 0.5774], ["C", 0.6637, 0.6651, 0.5769], ["C", 0.8258, 0.9965, 0.5777], ["C", 0.6676, 0.1747, 0.5778], ["C", 0.8366, 0.5039, 0.5765], ["C", 0.9991, 0.8336, 0.5765], ["C", 0.0002, 0.3309, 0.5776], ["Si", 0.1664, 0.6675, 0.5366], ["Si", 0.3335, 0.9993, 0.536], ["Si", 0.1669, 0.1665, 0.5361], ["Si", 0.3311, 0.498, 0.5365], ["Si", 0.5001, 0.8339, 0.5365], ["Si", 0.4999, 0.3337, 0.5364], ["Si", 0.666, 0.6666, 0.5364], ["Si", 0.8308, 0.9986, 0.5366], ["Si", 0.6669, 0.1689, 0.5367], ["Si", 0.8339, 0.5004, 0.5361], ["Si", 0.0001, 0.8331, 0.536], ["Si", 0.0005, 0.3328, 0.5366], ["C", 0.1667, 0.5, 0.5228], ["C", 0.3333, 0.8333, 0.5228], ["C", 0.1667, 1.0, 0.5228], ["C", 0.3333, 0.3333, 0.5228], ["C", 0.5, 0.6667, 0.5228], ["C", 0.5, 0.1667, 0.5228], ["C", 0.6667, 0.5, 0.5228], ["C", 0.8333, 0.8333, 0.5228], ["C", 0.6667, 1.0, 0.5228], ["C", 0.8333, 0.3333, 0.5228], ["C", 0.0, 0.6667, 0.5228], ["C", 0.0, 0.1667, 0.5228], ["Si", 0.1667, 0.5, 0.482], ["Si", 0.3333, 0.8333, 0.482], ["Si", 0.1667, 1.0, 0.482], ["Si", 0.3333, 0.3333, 0.482], ["Si", 0.5, 0.6667, 0.482], ["Si", 0.5, 0.1667, 0.482], ["Si", 0.6667, 0.5, 0.482], ["Si", 0.8333, 0.8333, 0.482], ["Si", 0.6667, 1.0, 0.482], ["Si", 0.8333, 0.3333, 0.482], ["Si", 0.0, 0.6667, 0.482], ["Si", 0.0, 0.1667, 0.482], ["C", 0.1667, 0.6667, 0.4684], ["C", 0.3333, 0.0, 0.4684], ["C", 0.1667, 0.1667, 0.4684], ["C", 0.3333, 0.5, 0.4684], ["C", 0.5, 0.8333, 0.4684], ["C", 0.5, 0.3333, 0.4684], ["C", 0.6667, 0.6667, 0.4684], ["C", 0.8333, 0.0, 0.4684], ["C", 0.6667, 0.1667, 0.4684], ["C", 0.8333, 0.5, 0.4684], ["C", 0.0, 0.8333, 0.4684], ["C", 0.0, 0.3333, 0.4684], ["Si", 0.1667, 0.6667, 0.4278], ["Si", 0.3333, 0.0, 0.4278], ["Si", 0.1667, 0.1667, 0.4278], ["Si", 0.3333, 0.5, 0.4278], ["Si", 0.5, 0.8333, 0.4278], ["Si", 0.5, 0.3333, 0.4278], ["Si", 0.6667, 0.6667, 0.4278], ["Si", 0.8333, 0.0, 0.4278], ["Si", 0.6667, 0.1667, 0.4278], ["Si", 0.8333, 0.5, 0.4278], ["Si", 0.0, 0.8333, 0.4278], ["Si", 0.0, 0.3333, 0.4278], ["C", 1.0, 0.5, 0.4143], ["C", 0.1667, 0.8333, 0.4143], ["C", 0.0, 0.0, 0.4143], ["C", 0.1667, 0.3333, 0.4143], ["C", 0.3333, 0.6667, 0.4143], ["C", 0.3333, 0.1667, 0.4143], ["C", 0.5, 0.5, 0.4143], ["C", 0.6667, 0.8333, 0.4143], ["C", 0.5, 1.0, 0.4143], ["C", 0.6667, 0.3333, 0.4143], ["C", 0.8333, 0.6667, 0.4143], ["C", 0.8333, 0.1667, 0.4143], ["Si", 1.0, 0.5, 0.3735], ["Si", 0.1667, 0.8333, 0.3735], ["Si", 0.0, 0.0, 0.3735], ["Si", 0.1667, 0.3333, 0.3735], ["Si", 0.3333, 0.6667, 0.3735], ["Si", 0.3333, 0.1667, 0.3735], ["Si", 0.5, 0.5, 0.3735], ["Si", 0.6667, 0.8333, 0.3735], ["Si", 0.5, 1.0, 0.3735], ["Si", 0.6667, 0.3333, 0.3735], ["Si", 0.8333, 0.6667, 0.3735], ["Si", 0.8333, 0.1667, 0.3735], ["C", 0.1667, 0.6667, 0.3599], ["C", 0.3333, 0.0, 0.3599], ["C", 0.1667, 0.1667, 0.3599], ["C", 0.3333, 0.5, 0.3599], ["C", 0.5, 0.8333, 0.3599], ["C", 0.5, 0.3333, 0.3599], ["C", 0.6667, 0.6667, 0.3599], ["C", 0.8333, 0.0, 0.3599], ["C", 0.6667, 0.1667, 0.3599], ["C", 0.8333, 0.5, 0.3599], ["C", 0.0, 0.8333, 0.3599], ["C", 0.0, 0.3333, 0.3599], ["H", 0.1667, 0.6667, 0.3369], ["H", 0.3333, 0.0, 0.3369], ["H", 0.1667, 0.1667, 0.3369], ["H", 0.3333, 0.5, 0.3369], ["H", 0.5, 0.8333, 0.3369], ["H", 0.5, 0.3333, 0.3369], ["H", 0.6667, 0.6667, 0.3369], ["H", 0.8333, 0.0, 0.3369], ["H", 0.6667, 0.1667, 0.3369], ["H", 0.8333, 0.5, 0.3369], ["H", 0.0, 0.8333, 0.3369], ["H", 0.0, 0.3333, 0.3369], ["Si", 0.0039, 0.5023, 0.0005], ["Si", 0.1681, 0.8304, 0.0026], ["Si", 0.0023, 0.9981, 0.9997], ["Si", 0.1672, 0.3352, 0.9995], ["Si", 0.3329, 0.6669, 0.0007], ["Si", 0.3284, 0.1614, 0.9996], ["Si", 0.4995, 0.4996, 0.0018], ["Si", 0.6684, 0.8267, 0.9986], ["Si", 0.504, 0.0021, 0.9989], ["Si", 0.6687, 0.3368, 0.998], ["Si", 0.8352, 0.6672, 0.0024], ["Si", 0.8354, 0.1654, 0.9989], ["C", 0.1681, 0.6655, 0.0158], ["C", 0.336, 0.0001, 0.0133], ["C", 0.1665, 0.167, 0.013], ["C", 0.3334, 0.5003, 0.0137], ["C", 0.5039, 0.8339, 0.012], ["C", 0.4979, 0.3294, 0.0122], ["C", 0.667, 0.6651, 0.0153], ["C", 0.8337, 0.9959, 0.0122], ["C", 0.6689, 0.1696, 0.0124], ["C", 0.8347, 0.4991, 0.0132], ["C", 0.0022, 0.8337, 0.0143], ["C", 0.0007, 0.3333, 0.013], ["Si", 0.1667, 0.666, 0.0552], ["Si", 0.3344, 0.0005, 0.0542], ["Si", 0.1665, 0.1668, 0.054], ["Si", 0.3329, 0.5, 0.0543], ["Si", 0.5013, 0.8336, 0.0536], ["Si", 0.4994, 0.3318, 0.0538], ["Si", 0.6666, 0.6671, 0.055], ["Si", 0.833, 0.9987, 0.0536], ["Si", 0.6671, 0.1677, 0.0535], ["Si", 0.8333, 0.499, 0.0541], ["Si", 0.0002, 0.8335, 0.0547], ["Si", 1.0, 0.3334, 0.0538], ["C", 0.1667, 0.5, 0.0677], ["C", 0.3333, 0.8333, 0.0677], ["C", 0.1667, 1.0, 0.0677], ["C", 0.3333, 0.3333, 0.0677], ["C", 0.5, 0.6667, 0.0677], ["C", 0.5, 0.1667, 0.0677], ["C", 0.6667, 0.5, 0.0677], ["C", 0.8333, 0.8333, 0.0677], ["C", 0.6667, 1.0, 0.0677], ["C", 0.8333, 0.3333, 0.0677], ["C", 0.0, 0.6667, 0.0677], ["C", 0.0, 0.1667, 0.0677], ["Si", 0.1667, 0.5, 0.1085], ["Si", 0.3333, 0.8333, 0.1085], ["Si", 0.1667, 1.0, 0.1085], ["Si", 0.3333, 0.3333, 0.1085], ["Si", 0.5, 0.6667, 0.1085], ["Si", 0.5, 0.1667, 0.1085], ["Si", 0.6667, 0.5, 0.1085], ["Si", 0.8333, 0.8333, 0.1085], ["Si", 0.6667, 1.0, 0.1085], ["Si", 0.8333, 0.3333, 0.1085], ["Si", 0.0, 0.6667, 0.1085], ["Si", 0.0, 0.1667, 0.1085], ["C", 0.1667, 0.6667, 0.1221], ["C", 0.3333, 0.0, 0.1221], ["C", 0.1667, 0.1667, 0.1221], ["C", 0.3333, 0.5, 0.1221], ["C", 0.5, 0.8333, 0.1221], ["C", 0.5, 0.3333, 0.1221], ["C", 0.6667, 0.6667, 0.1221], ["C", 0.8333, 0.0, 0.1221], ["C", 0.6667, 0.1667, 0.1221], ["C", 0.8333, 0.5, 0.1221], ["C", 0.0, 0.8333, 0.1221], ["C", 0.0, 0.3333, 0.1221], ["Si", 0.1667, 0.6667, 0.1628], ["Si", 0.3333, 0.0, 0.1628], ["Si", 0.1667, 0.1667, 0.1628], ["Si", 0.3333, 0.5, 0.1628], ["Si", 0.5, 0.8333, 0.1628], ["Si", 0.5, 0.3333, 0.1628], ["Si", 0.6667, 0.6667, 0.1628], ["Si", 0.8333, 0.0, 0.1628], ["Si", 0.6667, 0.1667, 0.1628], ["Si", 0.8333, 0.5, 0.1628], ["Si", 0.0, 0.8333, 0.1628], ["Si", 0.0, 0.3333, 0.1628], ["C", 1.0, 0.5, 0.1762], ["C", 0.1667, 0.8333, 0.1762], ["C", 0.0, 0.0, 0.1762], ["C", 0.1667, 0.3333, 0.1762], ["C", 0.3333, 0.6667, 0.1762], ["C", 0.3333, 0.1667, 0.1762], ["C", 0.5, 0.5, 0.1762], ["C", 0.6667, 0.8333, 0.1762], ["C", 0.5, 1.0, 0.1762], ["C", 0.6667, 0.3333, 0.1762], ["C", 0.8333, 0.6667, 0.1762], ["C", 0.8333, 0.1667, 0.1762], ["Si", 1.0, 0.5, 0.217], ["Si", 0.1667, 0.8333, 0.217], ["Si", 0.0, 0.0, 0.217], ["Si", 0.1667, 0.3333, 0.217], ["Si", 0.3333, 0.6667, 0.217], ["Si", 0.3333, 0.1667, 0.217], ["Si", 0.5, 0.5, 0.217], ["Si", 0.6667, 0.8333, 0.217], ["Si", 0.5, 1.0, 0.217], ["Si", 0.6667, 0.3333, 0.217], ["Si", 0.8333, 0.6667, 0.217], ["Si", 0.8333, 0.1667, 0.217], ["C", 0.1667, 0.6667, 0.2306], ["C", 0.3333, 0.0, 0.2306], ["C", 0.1667, 0.1667, 0.2306], ["C", 0.3333, 0.5, 0.2306], ["C", 0.5, 0.8333, 0.2306], ["C", 0.5, 0.3333, 0.2306], ["C", 0.6667, 0.6667, 0.2306], ["C", 0.8333, 0.0, 0.2306], ["C", 0.6667, 0.1667, 0.2306], ["C", 0.8333, 0.5, 0.2306], ["C", 0.0, 0.8333, 0.2306], ["C", 0.0, 0.3333, 0.2306], ["H", 0.1667, 0.6667, 0.2537], ["H", 0.3333, 0.0, 0.2537], ["H", 0.1667, 0.1667, 0.2537], ["H", 0.3333, 0.5, 0.2537], ["H", 0.5, 0.8333, 0.2537], ["H", 0.5, 0.3333, 0.2537], ["H", 0.6667, 0.6667, 0.2537], ["H", 0.8333, 0.0, 0.2537], ["H", 0.6667, 0.1667, 0.2537], ["H", 0.8333, 0.5, 0.2537], ["H", 0.0, 0.8333, 0.2537], ["H", 0.0, 0.3333, 0.2537], ["Zn", 0.1129, 0.6585, 0.8085], ["Si", 0.4352, 0.8757, 0.7328], ["Si", 0.1719, 0.6757, 0.9532], ["O", 0.3048, 0.1361, 0.9629], ["O", 0.017, 0.3298, 0.9195], ["Si", 0.8754, 0.5876, 0.7419], ["Zn", 0.4457, 0.1114, 0.9377], ["O", 0.6741, 0.559, 0.9238], ["Si", 0.0568, 0.2129, 0.7428], ["O", 0.1549, 0.1838, 0.9221], ["O", 0.1918, 0.2381, 0.7219], ["O", 0.3962, 0.2162, 0.7526], ["O", 0.1484, 0.5297, 0.8334], ["O", 0.9022, 0.7426, 0.7308], ["Zn", 0.2725, 0.971, 0.8459], ["O", 0.1849, 0.708, 0.9195], ["O", 0.6548, 0.5612, 0.6716], ["O", 0.6229, 0.7933, 0.6276], ["O", 0.0106, 0.5713, 0.7315], ["O", 0.5868, 0.0211, 0.7291], ["O", 0.9097, 0.917, 0.7965], ["Zn", 0.3592, 0.4883, 0.8785], ["O", 0.4328, 0.0552, 0.793], ["O", 0.1525, 0.5459, 0.7762], ["O", 0.5103, 0.0098, 0.9635], ["O", 0.8307, 0.1687, 0.6254], ["O", 0.3425, 0.1503, 0.6243], ["O", 0.1747, 0.2749, 0.7708], ["O", 0.9127, 0.0578, 0.746], ["O", 0.6683, 0.7946, 0.9622], ["O", 0.1663, 0.0687, 0.6645], ["Si", 0.0716, 0.1241, 0.6467], ["Si", 0.9894, 0.4865, 0.6593], ["O", 0.0013, 0.4899, 0.625], ["Zn", 0.6816, 0.3537, 0.6967], ["O", 0.1845, 0.8199, 0.8706], ["Si", 0.0775, 0.9566, 0.8025], ["Si", 0.5066, 0.6492, 0.7594], ["O", 0.5041, 0.5848, 0.8508], ["Si", 0.6685, 0.6417, 0.953], ["O", 0.3633, 0.3687, 0.8134], ["Si", 0.1523, 0.0597, 0.9418], ["O", 0.7225, 0.468, 0.7278], ["O", 0.1462, 0.2796, 0.6281], ["Si", 0.9808, 0.3998, 0.8382], ["O", 0.9945, 0.3233, 0.7406], ["Si", 0.292, 0.6318, 0.691], ["O", 0.5489, 0.2733, 0.9114], ["O", 0.5873, 0.2329, 0.6686], ["O", 0.3731, 0.1722, 0.8502], ["Si", 0.314, 0.3079, 0.7482], ["O", 0.833, 0.6757, 0.6248], ["O", 0.8332, 0.4305, 0.915], ["Si", 0.2592, 0.012, 0.6463], ["Si", 0.6821, 0.408, 0.9279], ["Si", 0.2741, 0.2372, 0.8395], ["O", 0.3123, 0.67, 0.9657], ["Si", 0.5157, 0.5278, 0.8203], ["O", 0.9505, 0.1125, 0.6694], ["Si", 0.8784, 0.3138, 0.9033], ["O", 0.6661, 0.3504, 0.9623], ["O", 0.5197, 0.0223, 0.6253], ["O", 0.0278, 0.531, 0.9653], ["O", 0.2307, 0.5321, 0.72], ["O", 0.989, 0.9966, 0.6234], ["Si", 0.5988, 0.1262, 0.8072], ["Si", 0.5361, 0.0713, 0.6591], ["Si", 0.1668, 0.3398, 0.9297], ["O", 0.6694, 0.0464, 0.6706], ["O", 0.5173, 0.516, 0.967], ["Si", 0.7642, 0.4579, 0.8031], ["O", 0.8768, 0.5412, 0.6679], ["Zn", 0.559, 0.1389, 0.8803], ["O", 0.4197, 0.6202, 0.6733], ["O", 0.1742, 0.3434, 0.9649], ["O", 0.5954, 0.1119, 0.8411], ["Zn", 0.8694, 0.0709, 0.8096], ["O", 0.6894, 0.0504, 0.7932], ["O", 0.4237, 0.4798, 0.7473], ["O", 0.4373, 0.7537, 0.7546], ["O", 0.1673, 0.0052, 0.7723], ["O", 0.857, 0.5695, 0.7768], ["O", 0.4827, 0.5128, 0.6254], ["O", 0.6803, 0.2908, 0.7933], ["O", 0.8197, 0.6681, 0.9675], ["Zn", 0.7377, 0.0669, 0.7528], ["O", 0.1488, 0.5863, 0.6721], ["Zn", 0.1876, 0.4116, 0.8044], ["O", 0.1144, 0.8369, 0.8151], ["Si", 0.474, 0.6487, 0.6397], ["O", 0.9047, 0.3231, 0.6728], ["O", 0.6572, 0.7284, 0.7414], ["Si", 0.3352, 0.051, 0.7655], ["O", 0.3046, 0.4751, 0.9162], ["O", 0.135, 0.0973, 0.8233], ["O", 0.1734, 0.8662, 0.6262], ["O", 0.4087, 0.978, 0.905], ["O", 0.372, 0.796, 0.7023], ["Si", 0.833, 0.1587, 0.6599], ["Si", 0.1034, 0.501, 0.7432], ["O", 0.6554, 0.5052, 0.8164], ["Zn", 0.683, 0.0585, 0.9406], ["O", 0.9188, 0.3482, 0.8695], ["Si", 0.7506, 0.5415, 0.647], ["O", 0.1606, 0.9466, 0.92], ["O", 0.3218, 0.925, 0.7445], ["O", 0.7338, 0.152, 0.9041], ["O", 0.1704, 0.8154, 0.9677], ["O", 0.2129, 0.3114, 0.86], ["O", 0.8941, 0.4816, 0.8249], ["O", 0.3415, 0.6612, 0.6247], ["O", 0.9708, 0.2709, 0.8174], ["O", 0.5219, 0.6338, 0.7937], ["Si", 0.2348, 0.862, 0.9031], ["O", 0.6815, 0.3982, 0.6255], ["Zn", 0.8598, 0.856, 0.7561], ["Zn", 0.7036, 0.6446, 0.7082], ["O", 0.8393, 0.1591, 0.9647], ["O", 0.0192, 0.994, 0.9644], ["O", 0.3638, 0.9864, 0.6679]]}, "definitions": "The barrier for holes is the channel's valence edge less the insulator's, and that for electrons is the insulator's conduction edge less the channel's. By our own rule, the glass's valence edge passes over one filled level for every 20 anions, which in oxides usually puts it 0.2 to 0.7 eV under the highest, and with nitrogen can put it further. Its conduction edge passes over up to as many empty levels that are spread over fewer than ten atoms.", "run_times": ["r²SCAN and HSE06 on the channel's crystal (8 atoms): 8 s on 16 vCPUs (Intel Xeon).", "melt, quench and vibrations of the glass with PET-MAD, 6 runs (119 atoms): 2,493 to 3,565 s each on 4 vCPUs (AMD EPYC).", "r²SCAN relaxation of the glass in the DFT code, 6 runs (119 atoms): 314 to 859 s each on 16 vCPUs (AMD EPYC).", "levels of the glass in the DFT code, once with HSE06 and twice with dielectric-dependent PBE0, 6 runs (119 atoms): 268 to 503 s each on 16 vCPUs (AMD EPYC, Intel Xeon).", "melt and quench of the insulator on the channel with PET-MAD, 10 runs (288 atoms): 890 to 1,532 s each on 16 vCPUs (AMD EPYC, Intel Xeon).", "r²SCAN relaxation of the stack in the DFT code, 10 runs (384 atoms): 181 to 526 s each on 16 vCPUs (AMD EPYC, Intel Xeon)."]}